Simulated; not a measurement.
{"formula": "CaBi3O4Br3", "space_group": "I4mm", "property": "spin–orbit splittings at the band edges", "method": {"name": "r²SCAN with spin–orbit coupling", "program": "dft", "known_error": "In our tests on 11 semiconductors with no atom heavier than tellurium, r²SCAN's split-off energies were typically 5% under the measured ones (in Carrier and Wei, arXiv:cond-mat/0403409), while its gaps are usually too narrow, and its spin splittings have had only one test against measurement (Sakano et al., arXiv:1205.3005)."}, "notes": ["The bands, and so the gap, were made self-consistent with spin–orbit coupling, with no atom moved.", "Coordinates of k are in the reciprocal axes of the conventional cell.", "The remaining notes are on the crystal's structure and ground state.", "The gap in r²SCAN+rVV10 is typically 20 to 30% too narrow, by our tests.", "With spin–orbit coupling a gap in r²SCAN+rVV10 is usually too narrow, so it needn't be nearer the real one than the gap without."], "structure": {"cell": {"a": 3.922, "c": 28.504}, "sites": [["Ca", "2a", 0, 0, 0], ["Bi", "2a", 0, 0, 0.2719], ["Bi", "2a", 0, 0, 0.4202], ["Bi", "2a", 0, 0, 0.6844], ["O", "4b", 0, 0.5, 0.2307], ["O", "4b", 0, 0.5, 0.4546], ["Br", "2a", 0, 0, 0.136], ["Br", "2a", 0, 0, 0.5528], ["Br", "2a", 0, 0, 0.8323]], "relaxed_in": "r²SCAN+rVV10", "starting_structure": "a calculated one, made by putting other elements into a structure from the Materials Project or the Crystallography Open Database and relaxing it with the learned potential PET-OMat"}, "values": {"r²SCAN_gap_without_the_coupling_eV": 1.25, "r²SCAN_gap_with_the_coupling_eV": 0.99, "valence_top_at": "near k = (0.1, 0.1, 1)", "conduction_bottom_at": "zone-boundary point k = (0, 0, 1)", "valence_spin_splitting_meV": 73, "conduction_spin_splitting_meV": 0, "conduction_spin_splitting_coefficient_α_eV_Å": 0.18}, "ground_state": {"method": "r²SCAN+rVV10", "program": "dft", "energy_above_hull_meV_per_atom": 25, "magnetic_order": "none"}, "notes_on_the_results": {"notes": ["Without the coupling, neither edge is a threefold level that lies clear of the other bands, so no split-off energy is given.", "Spins at the valence edge: the band's two branches lie 73 meV apart. The edge is a valley away from the k-points at which time reversal makes them meet, so it has no linear coefficient. Of such points the band comes nearest to the edge at Γ, 55 meV lower, near which its branches part by 2αk, with α of 0.28 eV Å across [0 0 1] and next to nothing along it.", "Spins at the conduction edge: the band's two branches lie within 1 meV of each other. Near the zone-boundary point k = (0, 0, 1) they part by 2αk, with a linear coefficient α of 0.18 eV Å across [0 0 1] and next to nothing along it. The spins circle round the point at right angles to k, in Rashba's pattern. Their component along any one axis makes up at most 50% of their squared length, with each direction of k weighted by its splitting squared. Rashba's pattern makes up 100% of the spins' squared length, with the same weights."]}, "run_times": {"this_property": ["r²SCAN single point, 2 runs (11 atoms): 9 s (49 k-points) and 16 s (200 k-points) on 4 vCPUs (AMD EPYC).", "r²SCAN single point with band energies, 2 runs (11 atoms, 49 k-points): 16 s (bands at 25 k-points) and 18 s (bands at 44 k-points) on 4 vCPUs (AMD EPYC).", "r²SCAN+SOC single point with band energies (11 atoms, 49 k-points, with a search for the band edges over many further k-points): 27 s on 16 vCPUs (AMD EPYC).", "Together these used 11 vCPU-minutes."]}}